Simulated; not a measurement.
{"formula": "Cd5ZnBr12", "space_group": "C2/m", "property": "band gap", "method": {"name": "HSE06, without phonons or spin–orbit coupling, but for the values that name the coupling", "program": "dft"}, "notes": ["Whether the gap is direct is left open, since the calculated cell is nearly 3 copies of a smaller one, whose bands it folds together.", "The change that spin–orbit coupling makes to the gap is from HSE06 made self-consistent with it."], "structure": {"cell": {"a": 6.823, "b": 11.818, "c": 12.752, "beta": 100.27}, "sites": [["Cd", "2a", 0, 0, 0], ["Cd", "4g", 0, 0.3329, 0], ["Cd", "4h", 0, 0.1667, 0.5], ["Zn", "2d", 0, 0.5, 0.5], ["Br", "4i", 0.2235, 0, 0.6208], ["Br", "4i", 0.3749, 0, 0.1256], ["Br", "8j", 0.1986, 0.3416, 0.6207], ["Br", "8j", 0.1243, 0.1668, 0.8731]], "relaxed_in": "r²SCAN+rVV10", "starting_structure": "a calculated one from the Alexandria database"}, "values": {"band_gap_eV": 4.1, "gap_type": null, "least_direct_gap_eV": null, "band_gap_with_spin_orbit_eV": 3.94}, "ground_state": {"method": "r²SCAN+rVV10", "program": "dft", "energy_above_hull_meV_per_atom": 11, "band_gap_eV": 3.48, "magnetic_order": "none"}, "notes_on_the_results": {"on_the_method": {"known_error": "In our tests on ten ionic halides to which it gave 4 to 6 eV, HSE06 was 1.1 to 2.6 eV narrower than the measured band gap."}}, "run_times": {"this_property": ["HSE06 single point with band energies (18 atoms, 12 k-points, bands at 7 k-points): 22 s on 16 vCPUs (AMD EPYC).", "r²SCAN+SOC single point with band energies (18 atoms, 12 k-points, with a search for the band edges over many further k-points): 12 s on 16 vCPUs (AMD EPYC).", "HSE06+SOC single point with band energies (18 atoms, 12 k-points, bands at 1 k-point): 42 s on 32 vCPUs (AMD EPYC).", "r²SCAN single point (18 atoms, 24 k-points): 10 s on 4 vCPUs (AMD EPYC).", "r²SCAN single point (18 atoms, 105 k-points): 7 s on 16 vCPUs (AMD EPYC).", "r²SCAN single point with band energies, 2 runs (18 atoms, 24 k-points): 5 s (bands at 32 k-points) and 16 s (bands at 55 k-points) on 16 vCPUs.", "Together these used 40 vCPU-minutes."]}}